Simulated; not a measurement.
{"formula": "BaSr3F8", "space_group": "Pm-3m", "property": "point defect", "of": {"defect": "Ba vacancy"}, "method": {"name": "HSE06 supercell at one k-point, with the atoms held where r²SCAN left them after a search in PBEsol, and corrected for its size", "program": "VASP 6.6.1, with our DFT code for the band gap and the permittivities, and pydefect 0.10.1 for the correction", "known_error": "This sort of defect wasn't checked systematically, but donors' levels deeper than 0.1 eV were 0.3 eV from measured ones on average, and anion vacancies' 0.5 eV; it binds localised holes less deeply than our study in r²SCAN, by up to 2 eV in the widest gaps."}, "notes": ["At a charge of 0 or above, the vacancy's holes can bond the anions around it in many ways. So further starting structures brought those anions together, or moved one towards the empty site. The most promising new structures, if any, were also relaxed in r²SCAN, and count where it finds them clearly lower. A still lower one isn't ruled out.", "The remaining notes are on the crystal's structure and ground state.", "The gap of a halide in r²SCAN is typically 25 to 35% too narrow, by our tests."], "caution": "Some of these results are doubtful; see the notes after them.", "values": {"host_band_gap_eV": 8.62, "stable_charges": [0, -1, -2], "further_charges_may_be_stable": true, "transition_levels": [{"charges": "0/-1", "above_valence_band_eV": null, "below_conduction_band_eV": null}, {"charges": "-1/-2", "above_valence_band_eV": 1.35, "below_conduction_band_eV": 7.28}]}, "structure": {"cell": {"a": 5.894}, "sites": [["Ba", "1a", 0, 0, 0], ["Sr", "3c", 0, 0.5, 0.5], ["F", "8g", 0.2574, 0.2574, 0.2574]], "relaxed_in": "r²SCAN", "starting_structure": "a calculated one from the Alexandria database"}, "ground_state": {"method": "r²SCAN", "program": "our DFT code", "energy_above_hull_meV_per_atom": 14, "magnetic_order": "none"}, "notes_on_the_results": {"notes": ["Charges from +2 to −2 were calculated, in a supercell of 48 atoms whose images lie 10.2 Å apart. There, at one mean-value k-point, away from Γ, VASP relaxed 25 defect structures with PBEsol, and then, with r²SCAN, the best at each charge that the defect held. A relaxation stops, often at its first step in the second functional, once it is predicted to gain under 4 meV more in the first or 8 meV in the second, and that gain is counted. One that runs out of steps may have up to 50 meV left. The size correction (after Kumagai and Oba) uses a static permittivity of 7.0.", "VASP then ran HSE06 on two of the defect's structures and on the perfect cell, with the atoms held. Those are the states that were stable in r²SCAN or might become so, and the hybrid hasn't tested any other charge. The valence-band top is the perfect cell's highest level, moved by r²SCAN's step from its k-point to the true top, and the gap of 8.6 eV is HSE06's by our DFT code.", "As the Fermi level rises through the gap, the defect's charge goes from 0 to −1, then −2. (0/−1) isn't settled: at a charge of 0, a further hole may well be held like the one before it, but this method can't show by how much. (−1/−2) lies 1.35 eV above the valence-band top and 7.28 eV below the conduction-band bottom. It isn't known whether the defect can turn positive.", "Counting from the valence-band top, the study from r²SCAN's energies, in the same gap, has (0/−1) not settled; (−1/−2) at 3.24 eV. That study's energy at a charge of −1 isn't plain r²SCAN's, whose self-interaction tends to spread a carrier. The trapped hole's energy is taken from its orbital, as calculated in the same structure without that carrier.", "At a charge of −2, its 8 nearest F (at first 2.63 Å away) move about 0.15 Å outwards. At a charge of −1, with one unpaired electron and 81% of the atoms' spin on one F, its 8 nearest F (at first 2.63 Å away) move by up to 0.2 Å outwards and 0.3 Å inwards.", "With self-interaction taken out, the study in r²SCAN traps a hole 3.24 eV from the valence-band top, at a charge of −1. Methods can differ by half an eV or more on such a carrier, even on one structure.", "The study in r²SCAN has these doubts, which the hybrid hasn't tested. With the Fermi level at the valence-band top, Sr on Ba's site and a distant vacancy of Sr together cost 2.2 eV less, so there this vacancy may turn into such a pair.", "HSE06 often makes so wide a gap too narrow, by a few tenths of an eV or, in the widest, by over 2 eV, so levels may lie further from one edge or both than is given, and one just inside the true gap may be missed."]}, "run_times": {"this_property": ["Our DFT code, r²SCAN single point (12 atoms, 54 k-points): 6 s on 4 vCPUs (AMD EPYC).", "Our DFT code, HSE06 single point (12 atoms, 32 k-points): 12 s on 16 vCPUs (AMD EPYC).", "Our DFT code, r²SCAN single point with band energies (12 atoms, 5×5×5 k-mesh, bands at 4 k-points): 7 s on 4 vCPUs (AMD EPYC).", "Our DFT code, r²SCAN DFPT Γ-point phonons, permittivity and Born charges with their ground state (12 atoms, 54 k-points, further k-points of its own for the field's response): 15 s on 16 vCPUs (AMD EPYC).", "pydefect, finite-size charge corrections, 30 runs: 2 to 3 s each on 4 vCPUs, summing to 74 s.", "Its runs, timed or not, include those on the perfect crystal, and the semilocal search for the defect's structures."]}}